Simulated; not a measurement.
{"formula": "BaY2Ni4Ga2", "space_group": "C2/m", "property": "electric field gradients and quadrupole couplings", "method": {"name": "r²SCAN", "program": "our DFT code", "known_error": "In our tests on 74 crystals, 83 quadrupole couplings of various elements lay typically 10% from the measured ones, and within 25% four times in five, though small ones can be far off."}, "notes": ["The gradients are for atoms at rest. Vzz is the tensor's principal value of largest size. A coupling is the size of eQVzz/h, for the isotope's tabulated quadrupole moment Q (Stone, IAEA, INDC(NDS)-0833, 2021). A site's number counts its element's sites in the structure's order."], "caution": "Some of these results are doubtful; see the notes after them.", "values": {"sites": {"Ba": {"Vzz_1e21_V_per_m2": -13.8, "asymmetry": 0.03, "isotope": "137Ba", "quadrupole_coupling_size_MHz": 78.7, "highest_NQR_line_MHz": 39.3}, "Y": {"Vzz_1e21_V_per_m2": -6.73, "asymmetry": 0.99}, "Ni1": {"Vzz_1e21_V_per_m2": 5.08, "asymmetry": 0.74, "isotope": "61Ni", "quadrupole_coupling_size_MHz": 19.9, "highest_NQR_line_MHz": 10.8}, "Ni2": {"Vzz_1e21_V_per_m2": 6.54, "asymmetry": 0.09, "isotope": "61Ni", "quadrupole_coupling_size_MHz": 25.6, "highest_NQR_line_MHz": 12.8}, "Ga": {"Vzz_1e21_V_per_m2": 8.97, "asymmetry": 0.26, "Vzz_axis": "at 86° to its shortest bond (to Ni)", "isotope": "69Ga", "quadrupole_coupling_size_MHz": 37.1, "highest_NQR_line_MHz": 18.8}}}, "structure": {"cell": {"a": 10.571, "b": 4.121, "c": 8.011, "beta": 99.56}, "sites": [["Ba", "2a", 0, 0, 0], ["Y", "4i", 0.3761, 0, 0.611], ["Ni", "4i", 0.0922, 0, 0.6227], ["Ni", "4i", 0.2552, 0, 0.909], ["Ga", "4i", 0.317, 0, 0.228]], "relaxed_in": "r²SCAN", "starting_structure": "a calculated one from the Open Quantum Materials Database"}, "ground_state": {"method": "r²SCAN", "program": "our DFT code", "energy_above_hull_meV_per_atom": 83, "magnetic_order": "none"}, "notes_on_the_results": {"notes": ["By Löwdin's projections, Ga's p orbital along the axis of Vzz holds 0.84 electrons, and the two across it 0.94 each on average. These counts move charge from anions to cations, so they compare only between sites with like neighbours, and to about 0.03 electron. In our tests an imbalance of under 0.2 electron followed the gradient poorly.", "The gradient at Ni1 and Ni2 is less sure than the known error says. In our repeats of gradients over 0.3 × 10²¹ V/m² that passed our other checks, our DFT code's and VASP's sizes differed by over a quarter at 17 of 48 sites of Ni and 12 of 44 of Ir, against 4% of all others.", "At Ba, Y, Ni1 and Ni2, a coarser mesh of k-points may change the gradient by up to a quarter, or by 0.04 × 10²¹ V/m² where it is small.", "Where the asymmetry is near 1, Vzz's sign and axis say little."]}, "run_times": {"this_property": ["Our DFT code, r²SCAN single point with electric field gradients, 2 runs (9 atoms): 25 s (1,176 k-points) and 44 s (2,400 k-points) on 16 vCPUs (AMD EPYC).", "Our DFT code, r²SCAN single point (9 atoms, 576 k-points): 15 s on 16 vCPUs (AMD EPYC).", "Together these used 22 vCPU-minutes."]}}